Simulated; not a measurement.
{"formula": "CsRbK2I4", "space_group": "P2/m", "property": "band gap", "method": {"name": "HSE06, without phonons or spin–orbit coupling, but for the values that name the coupling", "program": "dft"}, "notes": ["The change that spin–orbit coupling makes to the gap is from HSE06 made self-consistent with it."], "values": {"band_gap_eV": 4.92, "gap_type": "direct", "valence_top_at": "Γ", "conduction_bottom_at": "Γ", "least_direct_gap_eV": 4.92, "band_gap_with_spin_orbit_eV": 4.59, "least_direct_gap_with_spin_orbit_eV": 4.59}, "structure": {"cell": {"a": 8.859, "b": 5.104, "c": 8.927, "beta": 109.24}, "sites": [["Cs", "1a", 0, 0, 0], ["Rb", "1e", 0.5, 0.5, 0], ["K", "1f", 0, 0.5, 0.5], ["K", "1g", 0.5, 0, 0.5], ["I", "2m", 0.2511, 0, 0.7334], ["I", "2n", 0.264, 0.5, 0.2721]], "relaxed_in": "r²SCAN+rVV10", "starting_structure": "a calculated one from the Alexandria database"}, "ground_state": {"method": "r²SCAN+rVV10", "program": "dft", "energy_above_hull_meV_per_atom": 17, "band_gap_eV": 4.43, "band_gap_with_spin_orbit_eV": 4.12, "magnetic_order": "none"}, "notes_on_the_results": {"on_the_method": {"known_error": "In our tests on ten ionic halides to which it gave 4 to 6 eV, HSE06 was 1.1 to 2.6 eV narrower than the measured band gap."}}, "run_times": {"this_property": ["HSE06 single point with band energies (8 atoms, 18 k-points, bands at 6 k-points): 22 s on 16 vCPUs (Intel Xeon).", "HSE06 single point (8 atoms, 12 k-points): 7 s on 16 vCPUs (AMD EPYC).", "HSE06+SOC single point (8 atoms, 12 k-points): 91 s on 16 vCPUs (Intel Xeon).", "Together these used 32 vCPU-minutes."]}}